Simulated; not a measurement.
{"formula": "La4CoAl", "space_group": "F-43m", "property": "orbital make-up of the electronic states", "method": {"name": "r²SCAN, with Löwdin's projections of the states", "program": "our DFT code", "known_error": "In our tests on 61 crystals, our DFT code and VASP agreed within 0.05 eV on a centre and 1 point on a share nine times in ten, but another choice of orbitals often changes a share by 10 to 60% of itself, and typically moves a centre by 0.1 eV, or by 0.3 for an early metal's d and 0.7 for a metal's p."}, "notes": ["Our DFT code projects the states on free atoms' orbitals, made orthogonal by Löwdin's method, and our own script averages over energy, so counts and shares are approximate.", "A shell's centre is the mean energy of the middle 80% of its filled states, over all its element's atoms, and its marks are the means around their 10% and 90% points. Its count includes its share of the bonds, so a formally empty shell has one too.", "Energies are from the Fermi level, and states are counted down to −12 eV, or −17 for La 5d and Al 3p. A shell may have gaps between its marks, so its centre is a mean and needn't be a level. Weight in a distant band can pull a mark far out, and the centre too.", "Densities of states are of both spins, and are converged to about 5%, except beside narrow peaks and in dips. Those at the Fermi level are averaged over about 0.1 eV, so beside a steep edge they take in its tail.", "The rest of the states lies in shells that aren't named, such as most elements' outer s, or in no orbital, as between the atoms. Most metals' empty p shells aren't projected on, so their neighbours' counts and shares take in part of that weight.", "The d shell of La is wide enough to take in part of the neighbours' states, so its weight in the filled states and at the Fermi level can be too high.", "The f shell of La is empty in the free atom, so its count is mixed in from other states, and its weight in the filled states and at the Fermi level depends much on the projection.", "The remaining notes are on the crystal's structure and ground state.", "r²SCAN puts the magnetic metals Cr, Fe and Co too low in energy beside many of their compounds, so one that has been made can seem unstable, most of all where that element is among its competing phases."], "caution": "The crystal's structure or ground state is in some doubt; see the notes after the results.", "values": {"filled_shells": {"La 5d": {"electrons_per_atom": 2.3, "centre_eV": -1.41, "lower_mark_eV": -3.2, "upper_mark_eV": -0.3}, "La 4f": {"electrons_per_atom": 0.2, "centre_eV": -1.09, "lower_mark_eV": -2.2, "upper_mark_eV": -0.2}, "Co 3d": {"electrons_per_atom": 7.9, "centre_eV": -1.57, "lower_mark_eV": -2.1, "upper_mark_eV": -0.9}, "Al 3p": {"electrons_per_atom": 2.1, "centre_eV": -2.02, "lower_mark_eV": -5.3, "upper_mark_eV": -0.6}}, "states_at_the_fermi_level_per_eV_per_atom": 1.01, "mean_states_per_eV_per_atom_in_ranges_from_the_fermi_level": {"−1.5 to 0 eV": 1.15, "−0.3 to 0 eV": 0.89, "0 to 0.3 eV": 1.14, "0 to 1.5 eV": 1.35}, "shares_at_the_fermi_level_percent": {"La 5d": 64, "Co 3d": 11, "La 4f": 7, "Al 3p": 6, "the rest": 11}, "states_at_the_fermi_level_per_eV_per_atom_of_its_element": {"La 5d": 0.98, "La 4f": 0.11, "Co 3d": 0.65, "Al 3p": 0.39}}, "structure": {"cell": {"a": 13.896}, "sites": [["La", "16e", 0.0977, 0.0977, 0.0977], ["La", "24f", 0.311, 0, 0], ["La", "24g", 0.556, 0.25, 0.25], ["Co", "16e", 0.8879, 0.8879, 0.8879], ["Al", "16e", 0.3228, 0.3228, 0.3228]], "relaxed_in": "r²SCAN", "starting_structure": "a guess, made by putting other elements into a known structure and scaling its cell"}, "ground_state": {"method": "r²SCAN", "program": "our DFT code", "energy_above_hull_meV_per_atom": 41, "magnetic_order": "ferromagnetic"}, "notes_on_the_results": {"notes": ["Within 1.5 eV of the Fermi level the density of states, per eV and atom and averaged over about 0.1 eV, is highest (2.19) at the lower end of that range. Within 1.5 eV of the Fermi level it is lowest (0.75) at −0.35 eV.", "The remaining notes are on the crystal's structure and ground state.", "DFT often gives a metal weak moments that the real one lacks, so this one's may not be real."]}, "run_times": {"this_property": ["Our DFT code, r²SCAN single point with density of states (24 atoms, 5×5×5 k-mesh, 8×8×8 k-mesh for the density of states, spin-polarised): 5.5 min on 16 vCPUs (Intel Xeon)."]}}